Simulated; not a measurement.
{"series": "XPS shifts: oxygen vacancies in amorphous InGaZnO₄ (cooled at 3 K/ps)", "what_changes": "the site", "about": "These values are gathered from the members' own records, and the series may have further members that aren't given here. A pair of members is compared in the methods that have both. The methods disagree on it if two put it in opposite orders, each by more than any stated margin, and it's otherwise too close to tell if one is within that margin. Signs are counted likewise. A percentage is null where the mean size is within the margin. Agreement between methods doesn't show that they're right.", "quantities": [{"quantity": "the change from the perfect film in the mean initial-state shift of the O within 4 Å of the defect at charge 0, in eV", "methods_and_checks": ["Plane-wave PAW DFT in VASP 6.6.1, with the potentials In_d, Ga_d_GW, Zn, O and H, at 450 eV, in a periodic amorphous cell of about 72 metal atoms, made self-consistent at the one k-point (¼, ¼, ¼). Each run begins with a rough one in PBEsol, which in a charged cell gives a BRMIX warning, as it starts from neutral atoms. Every run is a single point at a structure that r²SCAN relaxed in our DFT code, in a cell that a learned potential had quenched. A defect's structure is a minimum from a search about one site. It needn't be the lowest there, nor its charge the stable one. The cell has one defect for about 100 O, and a uniform background cancels any charge. Its O are matched to the perfect film's by the least movement, which also names any vacant site, and a distance from the defect is from the nearest of that site and its H. r²SCAN and LAK are meta-GGAs, and HSE06 is a screened hybrid. A shift is a core electron's binding energy, as XPS sees it, less its element's mean in the perfect cell. An initial-state shift has no hole, and is that of the depth of r²SCAN's 1s level, for the metals too. A shift with the hole comes from the cost in total energy of taking an electron from one atom's O 1s, In 3d, Ga 2p or Zn 2p shell and out of the cell, while the valence electrons relax, without spin, and the atoms and the other core electrons are held. That cost less the 1s level's depth is set against its mean over eight O, or two atoms of that metal, drawn at random from the perfect cell, and the difference is added to the initial-state shift. A defect's cell is aligned with the perfect one on the levels of the half of the atoms that lie furthest from the defect. The atoms described are any hydroxyl's O, the nearest metal to any H on metal and, where electrons are trapped, the nearby metal or pair of metals whose spheres gain most s electrons in r²SCAN. Beside an H, those must also match the metals that hold the electrons in our DFT code. If that leaves no O or no metal, the most changed one is added, which is that within 4 Å whose 1s level the defect moves most, up or down. In, Ga and Zn count as bonded to O within 2.65, 2.35 and 2.5 Å, and to H within 2.45, 2.2 and 2.25, and H to O within 1.3. An initial-state shift can have the wrong sign beside a defect: in our first 450 or so defects, r²SCAN's hole added 0.4 to 1.0 eV at a hydroxyl, and took 0.3 to 1.0 eV from a metal with trapped electrons, 0.2 ± 0.1 from a hydride's metal and 0.1 ± 0.2 from an O beside a vacancy. Beside a charged defect that was alone, with no free carriers, the shifts would be roughly 0.2 eV higher for each positive charge and lower for each negative one, which can be 100% of them, and that isn't added. The few drawn atoms leave the zero of the shifts with a hole unsure by about 0.04 eV, or 8% of a shift of 0.5 eV. In five defects' cells, a cutoff of 600 eV or four k-points moved r²SCAN's shifts by at most 0.01 eV, or 2% of their mean size. Between gases, such shifts were within about 5% of those of PySCF with all electrons, though each metal had only two or three gases. No larger cell was tried, and no second code has repeated a film. Against hydroxyls' measured O 1s shifts in eight crystalline hydroxides and oxyhydroxides, r²SCAN's were 14% (0.16 eV) off on average, mostly too small, which passes our bar of 25%. LAK's and HSE06's were 12% off. In amorphous InGaZnO₄, ZnGa₂O₄ and ZnAl₂O₄, seven separations of O 1s from a metal's line, less the same in that metal's own oxide, were 92% (0.23 eV) off in r²SCAN, which misses that bar, though the sources themselves scatter by 0.1 to 0.3 eV. The shifts of metal–metal bonds in GaSe and InSe had the right sign and were 33% too small, but are too few for a test. No shift at a vacancy or a hydride was checked."], "members": [{"member": "cell 1, site 100", "r²SCAN": 0.02}, {"member": "cell 1, site 114", "note": "Its form leaves a lasting rearrangement of the film.", "r²SCAN": 0.12}, {"member": "cell 1, site 120", "r²SCAN": 0.11}, {"member": "cell 1, site 140", "r²SCAN": -0.1}, {"member": "cell 2, site 106", "r²SCAN": 0.01}, {"member": "cell 2, site 154", "r²SCAN": -0.02}, {"member": "cell 2, site 90", "r²SCAN": -0.14}, {"member": "cell 2, site 92", "r²SCAN": -0.05}, {"member": "cell 3, site 111", "note": "Its form leaves a lasting rearrangement of the film.", "r²SCAN": 0.04}, {"member": "cell 3, site 115", "r²SCAN": 0.0}, {"member": "cell 3, site 72", "r²SCAN": -0.02}, {"member": "cell 3, site 85", "r²SCAN": -0.01}, {"member": "cell 4, site 108", "r²SCAN": 0.01}, {"member": "cell 4, site 151", "r²SCAN": -0.13}, {"member": "cell 4, site 88", "r²SCAN": -0.07}, {"member": "cell 4, site 98", "r²SCAN": 0.01}, {"member": "cell 5, site 112", "note": "Its form leaves a lasting rearrangement of the film.", "r²SCAN": 0.03}, {"member": "cell 5, site 127", "r²SCAN": 0.03}, {"member": "cell 5, site 91", "note": "Its form is shallow in r²SCAN, and may ionise in a larger cell.", "r²SCAN": -0.06}, {"member": "cell 6, site 120", "r²SCAN": 0.05}, {"member": "cell 6, site 148", "r²SCAN": -0.03}, {"member": "cell 6, site 88", "r²SCAN": 0.11}, {"member": "cell 6, site 91", "r²SCAN": -0.14}, {"member": "cell 7, site 105", "r²SCAN": -0.01}, {"member": "cell 7, site 114", "note": "Its form is shallow in r²SCAN, and may ionise in a larger cell.", "r²SCAN": 0.1}, {"member": "cell 7, site 75", "r²SCAN": 0.07}, {"member": "cell 7, site 81", "r²SCAN": -0.07}, {"member": "cell 8, site 120", "r²SCAN": 0.04}, {"member": "cell 8, site 156", "r²SCAN": -0.08}, {"member": "cell 8, site 166", "r²SCAN": 0.12}, {"member": "cell 8, site 93", "r²SCAN": -0.02}]}, {"quantity": "the change from the perfect film in the number of the cell's O with an initial-state shift of over +0.8 eV at charge 0", "methods_and_checks": ["Plane-wave PAW DFT in VASP 6.6.1, with the potentials In_d, Ga_d_GW, Zn, O and H, at 450 eV, in a periodic amorphous cell of about 72 metal atoms, made self-consistent at the one k-point (¼, ¼, ¼). Each run begins with a rough one in PBEsol, which in a charged cell gives a BRMIX warning, as it starts from neutral atoms. Every run is a single point at a structure that r²SCAN relaxed in our DFT code, in a cell that a learned potential had quenched. A defect's structure is a minimum from a search about one site. It needn't be the lowest there, nor its charge the stable one. The cell has one defect for about 100 O, and a uniform background cancels any charge. Its O are matched to the perfect film's by the least movement, which also names any vacant site, and a distance from the defect is from the nearest of that site and its H. r²SCAN and LAK are meta-GGAs, and HSE06 is a screened hybrid. A shift is a core electron's binding energy, as XPS sees it, less its element's mean in the perfect cell. An initial-state shift has no hole, and is that of the depth of r²SCAN's 1s level, for the metals too. A shift with the hole comes from the cost in total energy of taking an electron from one atom's O 1s, In 3d, Ga 2p or Zn 2p shell and out of the cell, while the valence electrons relax, without spin, and the atoms and the other core electrons are held. That cost less the 1s level's depth is set against its mean over eight O, or two atoms of that metal, drawn at random from the perfect cell, and the difference is added to the initial-state shift. A defect's cell is aligned with the perfect one on the levels of the half of the atoms that lie furthest from the defect. The atoms described are any hydroxyl's O, the nearest metal to any H on metal and, where electrons are trapped, the nearby metal or pair of metals whose spheres gain most s electrons in r²SCAN. Beside an H, those must also match the metals that hold the electrons in our DFT code. If that leaves no O or no metal, the most changed one is added, which is that within 4 Å whose 1s level the defect moves most, up or down. In, Ga and Zn count as bonded to O within 2.65, 2.35 and 2.5 Å, and to H within 2.45, 2.2 and 2.25, and H to O within 1.3. An initial-state shift can have the wrong sign beside a defect: in our first 450 or so defects, r²SCAN's hole added 0.4 to 1.0 eV at a hydroxyl, and took 0.3 to 1.0 eV from a metal with trapped electrons, 0.2 ± 0.1 from a hydride's metal and 0.1 ± 0.2 from an O beside a vacancy. Beside a charged defect that was alone, with no free carriers, the shifts would be roughly 0.2 eV higher for each positive charge and lower for each negative one, which can be 100% of them, and that isn't added. The few drawn atoms leave the zero of the shifts with a hole unsure by about 0.04 eV, or 8% of a shift of 0.5 eV. In five defects' cells, a cutoff of 600 eV or four k-points moved r²SCAN's shifts by at most 0.01 eV, or 2% of their mean size. Between gases, such shifts were within about 5% of those of PySCF with all electrons, though each metal had only two or three gases. No larger cell was tried, and no second code has repeated a film. Against hydroxyls' measured O 1s shifts in eight crystalline hydroxides and oxyhydroxides, r²SCAN's were 14% (0.16 eV) off on average, mostly too small, which passes our bar of 25%. LAK's and HSE06's were 12% off. In amorphous InGaZnO₄, ZnGa₂O₄ and ZnAl₂O₄, seven separations of O 1s from a metal's line, less the same in that metal's own oxide, were 92% (0.23 eV) off in r²SCAN, which misses that bar, though the sources themselves scatter by 0.1 to 0.3 eV. The shifts of metal–metal bonds in GaSe and InSe had the right sign and were 33% too small, but are too few for a test. No shift at a vacancy or a hydride was checked."], "members": [{"member": "cell 1, site 100", "r²SCAN": 0.0}, {"member": "cell 1, site 114", "note": "Its form leaves a lasting rearrangement of the film.", "r²SCAN": 1.0}, {"member": "cell 1, site 120", "r²SCAN": 2.0}, {"member": "cell 1, site 140", "r²SCAN": 1.0}, {"member": "cell 2, site 106", "r²SCAN": 1.0}, {"member": "cell 2, site 154", "r²SCAN": -4.0}, {"member": "cell 2, site 90", "r²SCAN": 1.0}, {"member": "cell 2, site 92", "r²SCAN": -2.0}, {"member": "cell 3, site 111", "note": "Its form leaves a lasting rearrangement of the film.", "r²SCAN": 3.0}, {"member": "cell 3, site 115", "r²SCAN": 1.0}, {"member": "cell 3, site 72", "r²SCAN": 0.0}, {"member": "cell 3, site 85", "r²SCAN": 0.0}, {"member": "cell 4, site 108", "r²SCAN": 1.0}, {"member": "cell 4, site 151", "r²SCAN": -2.0}, {"member": "cell 4, site 88", "r²SCAN": 0.0}, {"member": "cell 4, site 98", "r²SCAN": -1.0}, {"member": "cell 5, site 112", "note": "Its form leaves a lasting rearrangement of the film.", "r²SCAN": 2.0}, {"member": "cell 5, site 127", "r²SCAN": 0.0}, {"member": "cell 5, site 91", "note": "Its form is shallow in r²SCAN, and may ionise in a larger cell.", "r²SCAN": 1.0}, {"member": "cell 6, site 120", "r²SCAN": 1.0}, {"member": "cell 6, site 148", "r²SCAN": 0.0}, {"member": "cell 6, site 88", "r²SCAN": -1.0}, {"member": "cell 6, site 91", "r²SCAN": 0.0}, {"member": "cell 7, site 105", "r²SCAN": -1.0}, {"member": "cell 7, site 114", "note": "Its form is shallow in r²SCAN, and may ionise in a larger cell.", "r²SCAN": -1.0}, {"member": "cell 7, site 75", "r²SCAN": 0.0}, {"member": "cell 7, site 81", "r²SCAN": -2.0}, {"member": "cell 8, site 120", "r²SCAN": 0.0}, {"member": "cell 8, site 156", "r²SCAN": 1.0}, {"member": "cell 8, site 166", "r²SCAN": 1.0}, {"member": "cell 8, site 93", "r²SCAN": 1.0}]}, {"quantity": "the change from the perfect film in the mean initial-state shift of the O within 4 Å of the defect at charge +2, in eV", "methods_and_checks": ["Plane-wave PAW DFT in VASP 6.6.1, with the potentials In_d, Ga_d_GW, Zn, O and H, at 450 eV, in a periodic amorphous cell of about 72 metal atoms, made self-consistent at the one k-point (¼, ¼, ¼). Each run begins with a rough one in PBEsol, which in a charged cell gives a BRMIX warning, as it starts from neutral atoms. Every run is a single point at a structure that r²SCAN relaxed in our DFT code, in a cell that a learned potential had quenched. A defect's structure is a minimum from a search about one site. It needn't be the lowest there, nor its charge the stable one. The cell has one defect for about 100 O, and a uniform background cancels any charge. Its O are matched to the perfect film's by the least movement, which also names any vacant site, and a distance from the defect is from the nearest of that site and its H. r²SCAN and LAK are meta-GGAs, and HSE06 is a screened hybrid. A shift is a core electron's binding energy, as XPS sees it, less its element's mean in the perfect cell. An initial-state shift has no hole, and is that of the depth of r²SCAN's 1s level, for the metals too. A shift with the hole comes from the cost in total energy of taking an electron from one atom's O 1s, In 3d, Ga 2p or Zn 2p shell and out of the cell, while the valence electrons relax, without spin, and the atoms and the other core electrons are held. That cost less the 1s level's depth is set against its mean over eight O, or two atoms of that metal, drawn at random from the perfect cell, and the difference is added to the initial-state shift. A defect's cell is aligned with the perfect one on the levels of the half of the atoms that lie furthest from the defect. The atoms described are any hydroxyl's O, the nearest metal to any H on metal and, where electrons are trapped, the nearby metal or pair of metals whose spheres gain most s electrons in r²SCAN. Beside an H, those must also match the metals that hold the electrons in our DFT code. If that leaves no O or no metal, the most changed one is added, which is that within 4 Å whose 1s level the defect moves most, up or down. In, Ga and Zn count as bonded to O within 2.65, 2.35 and 2.5 Å, and to H within 2.45, 2.2 and 2.25, and H to O within 1.3. An initial-state shift can have the wrong sign beside a defect: in our first 450 or so defects, r²SCAN's hole added 0.4 to 1.0 eV at a hydroxyl, and took 0.3 to 1.0 eV from a metal with trapped electrons, 0.2 ± 0.1 from a hydride's metal and 0.1 ± 0.2 from an O beside a vacancy. Beside a charged defect that was alone, with no free carriers, the shifts would be roughly 0.2 eV higher for each positive charge and lower for each negative one, which can be 100% of them, and that isn't added. The few drawn atoms leave the zero of the shifts with a hole unsure by about 0.04 eV, or 8% of a shift of 0.5 eV. In five defects' cells, a cutoff of 600 eV or four k-points moved r²SCAN's shifts by at most 0.01 eV, or 2% of their mean size. Between gases, such shifts were within about 5% of those of PySCF with all electrons, though each metal had only two or three gases. No larger cell was tried, and no second code has repeated a film. Against hydroxyls' measured O 1s shifts in eight crystalline hydroxides and oxyhydroxides, r²SCAN's were 14% (0.16 eV) off on average, mostly too small, which passes our bar of 25%. LAK's and HSE06's were 12% off. In amorphous InGaZnO₄, ZnGa₂O₄ and ZnAl₂O₄, seven separations of O 1s from a metal's line, less the same in that metal's own oxide, were 92% (0.23 eV) off in r²SCAN, which misses that bar, though the sources themselves scatter by 0.1 to 0.3 eV. The shifts of metal–metal bonds in GaSe and InSe had the right sign and were 33% too small, but are too few for a test. No shift at a vacancy or a hydride was checked."], "members": [{"member": "cell 1, site 100", "note": "Its form leaves a lasting rearrangement of the film. Its form lies over another that a wider search found at its site.", "r²SCAN": 0.01}, {"member": "cell 1, site 100, from a later search", "note": "Its form leaves a lasting rearrangement of the film.", "r²SCAN": -0.02}, {"member": "cell 1, site 114", "note": "Its form lies over another that a wider search found at its site.", "r²SCAN": 0.27}, {"member": "cell 1, site 120", "note": "Its form leaves a lasting rearrangement of the film.", "r²SCAN": 0.18}, {"member": "cell 1, site 140", "note": "Its form lies over another that a wider search found at its site.", "r²SCAN": 0.14}, {"member": "cell 2, site 106", "note": "Its form lies over another that a wider search found at its site.", "r²SCAN": -0.04}, {"member": "cell 2, site 106, from a later search", "note": "Its form leaves a lasting rearrangement of the film.", "r²SCAN": 0.18}, {"member": "cell 2, site 154", "r²SCAN": 0.06}, {"member": "cell 2, site 90", "note": "Its form lies over another that a wider search found at its site.", "r²SCAN": 0.16}, {"member": "cell 2, site 92", "r²SCAN": 0.26}, {"member": "cell 3, site 111", "note": "Its form leaves a lasting rearrangement of the film.", "r²SCAN": 0.24}, {"member": "cell 3, site 115", "note": "Its form leaves a lasting rearrangement of the film. Its form lies over another that a wider search found at its site. Its form relaxes to another structure in HSE06.", "r²SCAN": -0.21}, {"member": "cell 3, site 115, from a later search", "note": "Its form leaves a lasting rearrangement of the film.", "r²SCAN": -0.01}, {"member": "cell 3, site 72", "note": "Its form leaves a lasting rearrangement of the film.", "r²SCAN": 0.25}, {"member": "cell 3, site 85", "note": "Its form lies over another that a wider search found at its site.", "r²SCAN": 0.42}, {"member": "cell 3, site 85, from a later search", "r²SCAN": 0.34}, {"member": "cell 4, site 108", "r²SCAN": 0.09}, {"member": "cell 4, site 151", "r²SCAN": 0.31}, {"member": "cell 4, site 88", "note": "Its form leaves a lasting rearrangement of the film. Its form lies over another that a wider search found at its site."}, {"member": "cell 4, site 98", "r²SCAN": 0.31}, {"member": "cell 5, site 112", "note": "Its form leaves a lasting rearrangement of the film.", "r²SCAN": 0.1}, {"member": "cell 5, site 127", "r²SCAN": 0.15}, {"member": "cell 5, site 73", "note": "Its form lies over another that a wider search found at its site."}, {"member": "cell 5, site 91", "r²SCAN": 0.08}, {"member": "cell 6, site 120", "note": "Its form leaves a lasting rearrangement of the film. Its form lies over another that a wider search found at its site.", "r²SCAN": 0.28}, {"member": "cell 6, site 148", "note": "Its form leaves a lasting rearrangement of the film.", "r²SCAN": 0.35}, {"member": "cell 6, site 88", "note": "Its form lies over another that a wider search found at its site.", "r²SCAN": 0.1}, {"member": "cell 6, site 91", "r²SCAN": 0.27}, {"member": "cell 7, site 105", "note": "Its form lies over another that a wider search found at its site.", "r²SCAN": 0.36}, {"note": "Its form leaves a lasting rearrangement of the film. Its form lies over another that a wider search found at its site.", "r²SCAN": 0.2}, {"member": "cell 7, site 114", "r²SCAN": 0.4}, {"member": "cell 7, site 75", "note": "Its form leaves a lasting rearrangement of the film.", "r²SCAN": 0.27}, {"member": "cell 7, site 81", "note": "Its form leaves a lasting rearrangement of the film.", "r²SCAN": 0.05}, {"member": "cell 8, site 120"}, {"member": "cell 8, site 156", "r²SCAN": 0.26}, {"member": "cell 8, site 166", "r²SCAN": 0.21}, {"member": "cell 8, site 93", "note": "Its form lies over another that a wider search found at its site.", "r²SCAN": 0.36}, {"member": "cell 8, site 93, from a later search", "note": "Its form leaves a lasting rearrangement of the film.", "r²SCAN": 0.19}]}, {"quantity": "the change from the perfect film in the number of the cell's O with an initial-state shift of over +0.8 eV at charge +2", "methods_and_checks": ["Plane-wave PAW DFT in VASP 6.6.1, with the potentials In_d, Ga_d_GW, Zn, O and H, at 450 eV, in a periodic amorphous cell of about 72 metal atoms, made self-consistent at the one k-point (¼, ¼, ¼). Each run begins with a rough one in PBEsol, which in a charged cell gives a BRMIX warning, as it starts from neutral atoms. Every run is a single point at a structure that r²SCAN relaxed in our DFT code, in a cell that a learned potential had quenched. A defect's structure is a minimum from a search about one site. It needn't be the lowest there, nor its charge the stable one. The cell has one defect for about 100 O, and a uniform background cancels any charge. Its O are matched to the perfect film's by the least movement, which also names any vacant site, and a distance from the defect is from the nearest of that site and its H. r²SCAN and LAK are meta-GGAs, and HSE06 is a screened hybrid. A shift is a core electron's binding energy, as XPS sees it, less its element's mean in the perfect cell. An initial-state shift has no hole, and is that of the depth of r²SCAN's 1s level, for the metals too. A shift with the hole comes from the cost in total energy of taking an electron from one atom's O 1s, In 3d, Ga 2p or Zn 2p shell and out of the cell, while the valence electrons relax, without spin, and the atoms and the other core electrons are held. That cost less the 1s level's depth is set against its mean over eight O, or two atoms of that metal, drawn at random from the perfect cell, and the difference is added to the initial-state shift. A defect's cell is aligned with the perfect one on the levels of the half of the atoms that lie furthest from the defect. The atoms described are any hydroxyl's O, the nearest metal to any H on metal and, where electrons are trapped, the nearby metal or pair of metals whose spheres gain most s electrons in r²SCAN. Beside an H, those must also match the metals that hold the electrons in our DFT code. If that leaves no O or no metal, the most changed one is added, which is that within 4 Å whose 1s level the defect moves most, up or down. In, Ga and Zn count as bonded to O within 2.65, 2.35 and 2.5 Å, and to H within 2.45, 2.2 and 2.25, and H to O within 1.3. An initial-state shift can have the wrong sign beside a defect: in our first 450 or so defects, r²SCAN's hole added 0.4 to 1.0 eV at a hydroxyl, and took 0.3 to 1.0 eV from a metal with trapped electrons, 0.2 ± 0.1 from a hydride's metal and 0.1 ± 0.2 from an O beside a vacancy. Beside a charged defect that was alone, with no free carriers, the shifts would be roughly 0.2 eV higher for each positive charge and lower for each negative one, which can be 100% of them, and that isn't added. The few drawn atoms leave the zero of the shifts with a hole unsure by about 0.04 eV, or 8% of a shift of 0.5 eV. In five defects' cells, a cutoff of 600 eV or four k-points moved r²SCAN's shifts by at most 0.01 eV, or 2% of their mean size. Between gases, such shifts were within about 5% of those of PySCF with all electrons, though each metal had only two or three gases. No larger cell was tried, and no second code has repeated a film. Against hydroxyls' measured O 1s shifts in eight crystalline hydroxides and oxyhydroxides, r²SCAN's were 14% (0.16 eV) off on average, mostly too small, which passes our bar of 25%. LAK's and HSE06's were 12% off. In amorphous InGaZnO₄, ZnGa₂O₄ and ZnAl₂O₄, seven separations of O 1s from a metal's line, less the same in that metal's own oxide, were 92% (0.23 eV) off in r²SCAN, which misses that bar, though the sources themselves scatter by 0.1 to 0.3 eV. The shifts of metal–metal bonds in GaSe and InSe had the right sign and were 33% too small, but are too few for a test. No shift at a vacancy or a hydride was checked."], "members": [{"member": "cell 1, site 100", "note": "Its form leaves a lasting rearrangement of the film. Its form lies over another that a wider search found at its site.", "r²SCAN": -1.0}, {"member": "cell 1, site 100, from a later search", "note": "Its form leaves a lasting rearrangement of the film.", "r²SCAN": 0.0}, {"member": "cell 1, site 114", "note": "Its form lies over another that a wider search found at its site.", "r²SCAN": 0.0}, {"member": "cell 1, site 120", "note": "Its form leaves a lasting rearrangement of the film.", "r²SCAN": 0.0}, {"member": "cell 1, site 140", "note": "Its form lies over another that a wider search found at its site.", "r²SCAN": 2.0}, {"member": "cell 2, site 106", "note": "Its form lies over another that a wider search found at its site.", "r²SCAN": 3.0}, {"member": "cell 2, site 106, from a later search", "note": "Its form leaves a lasting rearrangement of the film.", "r²SCAN": 2.0}, {"member": "cell 2, site 154", "r²SCAN": -3.0}, {"member": "cell 2, site 90", "note": "Its form lies over another that a wider search found at its site.", "r²SCAN": 3.0}, {"member": "cell 2, site 92", "r²SCAN": -1.0}, {"member": "cell 3, site 111", "note": "Its form leaves a lasting rearrangement of the film.", "r²SCAN": 1.0}, {"member": "cell 3, site 115", "note": "Its form leaves a lasting rearrangement of the film. Its form lies over another that a wider search found at its site. Its form relaxes to another structure in HSE06.", "r²SCAN": 0.0}, {"member": "cell 3, site 115, from a later search", "note": "Its form leaves a lasting rearrangement of the film.", "r²SCAN": 1.0}, {"member": "cell 3, site 72", "note": "Its form leaves a lasting rearrangement of the film.", "r²SCAN": 3.0}, {"member": "cell 3, site 85", "note": "Its form lies over another that a wider search found at its site.", "r²SCAN": 3.0}, {"member": "cell 3, site 85, from a later search", "r²SCAN": 3.0}, {"member": "cell 4, site 108", "r²SCAN": 1.0}, {"member": "cell 4, site 151", "r²SCAN": -1.0}, {"member": "cell 4, site 88", "note": "Its form leaves a lasting rearrangement of the film. Its form lies over another that a wider search found at its site.", "r²SCAN": 1.0}, {"member": "cell 4, site 98", "r²SCAN": 0.0}, {"member": "cell 5, site 112", "note": "Its form leaves a lasting rearrangement of the film.", "r²SCAN": 1.0}, {"member": "cell 5, site 127", "r²SCAN": 1.0}, {"member": "cell 5, site 73", "note": "Its form lies over another that a wider search found at its site.", "r²SCAN": 3.0}, {"member": "cell 5, site 91", "r²SCAN": 2.0}, {"member": "cell 6, site 120", "note": "Its form leaves a lasting rearrangement of the film. Its form lies over another that a wider search found at its site.", "r²SCAN": 0.0}, {"member": "cell 6, site 148", "note": "Its form leaves a lasting rearrangement of the film.", "r²SCAN": 2.0}, {"member": "cell 6, site 88", "note": "Its form lies over another that a wider search found at its site.", "r²SCAN": -1.0}, {"member": "cell 6, site 91", "r²SCAN": 1.0}, {"member": "cell 7, site 105", "note": "Its form lies over another that a wider search found at its site.", "r²SCAN": 0.0}, {"note": "Its form leaves a lasting rearrangement of the film. Its form lies over another that a wider search found at its site.", "r²SCAN": 0.0}, {"member": "cell 7, site 114", "r²SCAN": 1.0}, {"member": "cell 7, site 75", "note": "Its form leaves a lasting rearrangement of the film.", "r²SCAN": 1.0}, {"member": "cell 7, site 81", "note": "Its form leaves a lasting rearrangement of the film.", "r²SCAN": 0.0}, {"member": "cell 8, site 120", "r²SCAN": 0.0}, {"member": "cell 8, site 156", "r²SCAN": 2.0}, {"member": "cell 8, site 166", "r²SCAN": 2.0}, {"member": "cell 8, site 93", "note": "Its form lies over another that a wider search found at its site.", "r²SCAN": 6.0}, {"member": "cell 8, site 93, from a later search", "note": "Its form leaves a lasting rearrangement of the film.", "r²SCAN": 4.0}]}, {"quantity": "the Ga 2p shift of a metal with a share of the trapped electrons at charge 0, with the hole, in eV", "methods_and_checks": ["Plane-wave PAW DFT in VASP 6.6.1, with the potentials In_d, Ga_d_GW, Zn, O and H, at 450 eV, in a periodic amorphous cell of about 72 metal atoms, made self-consistent at the one k-point (¼, ¼, ¼). Each run begins with a rough one in PBEsol, which in a charged cell gives a BRMIX warning, as it starts from neutral atoms. Every run is a single point at a structure that r²SCAN relaxed in our DFT code, in a cell that a learned potential had quenched. A defect's structure is a minimum from a search about one site. It needn't be the lowest there, nor its charge the stable one. The cell has one defect for about 100 O, and a uniform background cancels any charge. Its O are matched to the perfect film's by the least movement, which also names any vacant site, and a distance from the defect is from the nearest of that site and its H. r²SCAN and LAK are meta-GGAs, and HSE06 is a screened hybrid. A shift is a core electron's binding energy, as XPS sees it, less its element's mean in the perfect cell. An initial-state shift has no hole, and is that of the depth of r²SCAN's 1s level, for the metals too. A shift with the hole comes from the cost in total energy of taking an electron from one atom's O 1s, In 3d, Ga 2p or Zn 2p shell and out of the cell, while the valence electrons relax, without spin, and the atoms and the other core electrons are held. That cost less the 1s level's depth is set against its mean over eight O, or two atoms of that metal, drawn at random from the perfect cell, and the difference is added to the initial-state shift. A defect's cell is aligned with the perfect one on the levels of the half of the atoms that lie furthest from the defect. The atoms described are any hydroxyl's O, the nearest metal to any H on metal and, where electrons are trapped, the nearby metal or pair of metals whose spheres gain most s electrons in r²SCAN. Beside an H, those must also match the metals that hold the electrons in our DFT code. If that leaves no O or no metal, the most changed one is added, which is that within 4 Å whose 1s level the defect moves most, up or down. In, Ga and Zn count as bonded to O within 2.65, 2.35 and 2.5 Å, and to H within 2.45, 2.2 and 2.25, and H to O within 1.3. An initial-state shift can have the wrong sign beside a defect: in our first 450 or so defects, r²SCAN's hole added 0.4 to 1.0 eV at a hydroxyl, and took 0.3 to 1.0 eV from a metal with trapped electrons, 0.2 ± 0.1 from a hydride's metal and 0.1 ± 0.2 from an O beside a vacancy. Beside a charged defect that was alone, with no free carriers, the shifts would be roughly 0.2 eV higher for each positive charge and lower for each negative one, which can be 100% of them, and that isn't added. The few drawn atoms leave the zero of the shifts with a hole unsure by about 0.04 eV, or 8% of a shift of 0.5 eV. In five defects' cells, a cutoff of 600 eV or four k-points moved r²SCAN's shifts by at most 0.01 eV, or 2% of their mean size. Between gases, such shifts were within about 5% of those of PySCF with all electrons, though each metal had only two or three gases. No larger cell was tried, and no second code has repeated a film. Against hydroxyls' measured O 1s shifts in eight crystalline hydroxides and oxyhydroxides, r²SCAN's were 14% (0.16 eV) off on average, mostly too small, which passes our bar of 25%. LAK's and HSE06's were 12% off. In amorphous InGaZnO₄, ZnGa₂O₄ and ZnAl₂O₄, seven separations of O 1s from a metal's line, less the same in that metal's own oxide, were 92% (0.23 eV) off in r²SCAN, which misses that bar, though the sources themselves scatter by 0.1 to 0.3 eV. The shifts of metal–metal bonds in GaSe and InSe had the right sign and were 33% too small, but are too few for a test. No shift at a vacancy or a hydride was checked."], "members": [{"member": "cell 1, site 100, Ga 45 (3 O)", "r²SCAN": -0.17, "LAK": -0.2, "HSE06": -0.18}, {"member": "cell 1, site 100, Ga 46 (3 O)", "r²SCAN": -0.52, "HSE06": -0.54}, {"member": "cell 1, site 120, Ga 40 (3 O)", "r²SCAN": -0.19, "LAK": -0.2, "HSE06": -0.19}, {"member": "cell 2, site 106, Ga 29 (3 O)", "r²SCAN": -0.67, "LAK": -0.67, "HSE06": -0.71}, {"member": "cell 2, site 154, Ga 31 (3 O)", "r²SCAN": 0.09, "LAK": 0.11, "HSE06": 0.09}, {"member": "cell 2, site 154, Ga 42 (3 O)", "r²SCAN": -0.2, "LAK": -0.2, "HSE06": -0.21}, {"member": "cell 2, site 90, Ga 35 (3 O)", "r²SCAN": -0.91, "LAK": -0.93, "HSE06": -0.98}, {"member": "cell 3, site 115, Ga 47 (3 O)", "LAK": -0.43, "HSE06": -0.39}, {"member": "cell 3, site 72, Ga 43 (3 O)", "r²SCAN": -0.91, "LAK": -0.93, "HSE06": -0.99}, {"member": "cell 3, site 85, Ga 40 (3 O)", "r²SCAN": -0.31, "LAK": -0.31, "HSE06": -0.33}, {"member": "cell 4, site 108, Ga 37 (3 O)", "r²SCAN": -0.5, "LAK": -0.53, "HSE06": -0.52}, {"member": "cell 4, site 151, Ga 45 (3 O)", "r²SCAN": -0.46, "LAK": -0.49, "HSE06": -0.53}, {"member": "cell 4, site 88, Ga 47 (3 O)", "r²SCAN": -0.47, "LAK": -0.53, "HSE06": -0.49}, {"member": "cell 4, site 98, Ga 31 (3 O)", "r²SCAN": -0.17, "HSE06": -0.2}, {"member": "cell 6, site 148, Ga 47 (3 O)", "r²SCAN": -0.13, "LAK": -0.14, "HSE06": -0.11}, {"r²SCAN": -0.35, "LAK": -0.38, "HSE06": -0.37}, {"member": "cell 7, site 81, Ga 29 (2 O)", "r²SCAN": 0.03, "LAK": 0.05, "HSE06": 0.02}, {"member": "cell 8, site 120, Ga 31 (3 O)", "r²SCAN": -0.48, "LAK": -0.53, "HSE06": -0.52}, {"member": "cell 8, site 93, Ga 41 (3 O)", "r²SCAN": -0.34, "LAK": -0.39, "HSE06": -0.34}]}, {"quantity": "the In 3d shift of the most changed metal within 4 Å at charge +2, with the hole, in eV", "methods_and_checks": ["Plane-wave PAW DFT in VASP 6.6.1, with the potentials In_d, Ga_d_GW, Zn, O and H, at 450 eV, in a periodic amorphous cell of about 72 metal atoms, made self-consistent at the one k-point (¼, ¼, ¼). Each run begins with a rough one in PBEsol, which in a charged cell gives a BRMIX warning, as it starts from neutral atoms. Every run is a single point at a structure that r²SCAN relaxed in our DFT code, in a cell that a learned potential had quenched. A defect's structure is a minimum from a search about one site. It needn't be the lowest there, nor its charge the stable one. The cell has one defect for about 100 O, and a uniform background cancels any charge. Its O are matched to the perfect film's by the least movement, which also names any vacant site, and a distance from the defect is from the nearest of that site and its H. r²SCAN and LAK are meta-GGAs, and HSE06 is a screened hybrid. A shift is a core electron's binding energy, as XPS sees it, less its element's mean in the perfect cell. An initial-state shift has no hole, and is that of the depth of r²SCAN's 1s level, for the metals too. A shift with the hole comes from the cost in total energy of taking an electron from one atom's O 1s, In 3d, Ga 2p or Zn 2p shell and out of the cell, while the valence electrons relax, without spin, and the atoms and the other core electrons are held. That cost less the 1s level's depth is set against its mean over eight O, or two atoms of that metal, drawn at random from the perfect cell, and the difference is added to the initial-state shift. A defect's cell is aligned with the perfect one on the levels of the half of the atoms that lie furthest from the defect. The atoms described are any hydroxyl's O, the nearest metal to any H on metal and, where electrons are trapped, the nearby metal or pair of metals whose spheres gain most s electrons in r²SCAN. Beside an H, those must also match the metals that hold the electrons in our DFT code. If that leaves no O or no metal, the most changed one is added, which is that within 4 Å whose 1s level the defect moves most, up or down. In, Ga and Zn count as bonded to O within 2.65, 2.35 and 2.5 Å, and to H within 2.45, 2.2 and 2.25, and H to O within 1.3. An initial-state shift can have the wrong sign beside a defect: in our first 450 or so defects, r²SCAN's hole added 0.4 to 1.0 eV at a hydroxyl, and took 0.3 to 1.0 eV from a metal with trapped electrons, 0.2 ± 0.1 from a hydride's metal and 0.1 ± 0.2 from an O beside a vacancy. Beside a charged defect that was alone, with no free carriers, the shifts would be roughly 0.2 eV higher for each positive charge and lower for each negative one, which can be 100% of them, and that isn't added. The few drawn atoms leave the zero of the shifts with a hole unsure by about 0.04 eV, or 8% of a shift of 0.5 eV. In five defects' cells, a cutoff of 600 eV or four k-points moved r²SCAN's shifts by at most 0.01 eV, or 2% of their mean size. Between gases, such shifts were within about 5% of those of PySCF with all electrons, though each metal had only two or three gases. No larger cell was tried, and no second code has repeated a film. Against hydroxyls' measured O 1s shifts in eight crystalline hydroxides and oxyhydroxides, r²SCAN's were 14% (0.16 eV) off on average, mostly too small, which passes our bar of 25%. LAK's and HSE06's were 12% off. In amorphous InGaZnO₄, ZnGa₂O₄ and ZnAl₂O₄, seven separations of O 1s from a metal's line, less the same in that metal's own oxide, were 92% (0.23 eV) off in r²SCAN, which misses that bar, though the sources themselves scatter by 0.1 to 0.3 eV. The shifts of metal–metal bonds in GaSe and InSe had the right sign and were 33% too small, but are too few for a test. No shift at a vacancy or a hydride was checked."], "members": [{"member": "cell 1, site 100, In 6 (4 O)", "note": "Its form leaves a lasting rearrangement of the film. Its form lies over another that a wider search found at its site.", "r²SCAN": 0.24, "LAK": 0.22, "HSE06": 0.26}, {"member": "cell 1, site 100, from a later search, In 6 (4 O)", "note": "Its form leaves a lasting rearrangement of the film.", "r²SCAN": 0.3, "LAK": 0.28, "HSE06": 0.33}, {"member": "cell 1, site 120, In 11 (4 O)", "note": "Its form leaves a lasting rearrangement of the film.", "r²SCAN": 0.35, "LAK": 0.33, "HSE06": 0.39}, {"note": "Its form lies over another that a wider search found at its site.", "LAK": 0.96, "HSE06": 1.03}, {"member": "cell 2, site 106, from a later search, In 22 (6 O)", "note": "Its form leaves a lasting rearrangement of the film.", "r²SCAN": 0.04, "LAK": 0.09, "HSE06": 0.02}, {"member": "cell 2, site 154, In 10 (5 O)", "r²SCAN": 0.4, "LAK": 0.42, "HSE06": 0.43}, {"member": "cell 4, site 108, In 17 (5 O)", "r²SCAN": 0.05, "LAK": 0.03, "HSE06": 0.05}, {"member": "cell 4, site 151, In 1 (5 O)", "r²SCAN": 0.25, "LAK": 0.21, "HSE06": 0.27}, {"member": "cell 4, site 98, In 7 (6 O)", "HSE06": 0.67}, {"member": "cell 6, site 91, In 0 (4 O)", "r²SCAN": 0.27, "LAK": 0.28, "HSE06": 0.31}, {"member": "cell 7, site 114, In 19 (5 O)", "LAK": 0.25, "HSE06": 0.3}, {"member": "cell 7, site 75, In 13 (6 O)", "note": "Its form leaves a lasting rearrangement of the film.", "r²SCAN": -0.02, "LAK": -0.01, "HSE06": 0.01}, {"member": "cell 8, site 120, In 13 (5 O)", "r²SCAN": 0.26, "LAK": 0.25, "HSE06": 0.29}, {"member": "cell 8, site 166, In 8 (5 O)", "r²SCAN": 0.12, "LAK": 0.1, "HSE06": 0.13}, {"member": "cell 8, site 93, from a later search, In 1 (5 O)", "note": "Its form leaves a lasting rearrangement of the film.", "LAK": 0.66, "HSE06": 0.7}]}, {"quantity": "the O 1s shift of the most changed O within 4 Å at charge 0, with the hole, in eV", "methods_and_checks": ["Plane-wave PAW DFT in VASP 6.6.1, with the potentials In_d, Ga_d_GW, Zn, O and H, at 450 eV, in a periodic amorphous cell of about 72 metal atoms, made self-consistent at the one k-point (¼, ¼, ¼). Each run begins with a rough one in PBEsol, which in a charged cell gives a BRMIX warning, as it starts from neutral atoms. Every run is a single point at a structure that r²SCAN relaxed in our DFT code, in a cell that a learned potential had quenched. A defect's structure is a minimum from a search about one site. It needn't be the lowest there, nor its charge the stable one. The cell has one defect for about 100 O, and a uniform background cancels any charge. Its O are matched to the perfect film's by the least movement, which also names any vacant site, and a distance from the defect is from the nearest of that site and its H. r²SCAN and LAK are meta-GGAs, and HSE06 is a screened hybrid. A shift is a core electron's binding energy, as XPS sees it, less its element's mean in the perfect cell. An initial-state shift has no hole, and is that of the depth of r²SCAN's 1s level, for the metals too. A shift with the hole comes from the cost in total energy of taking an electron from one atom's O 1s, In 3d, Ga 2p or Zn 2p shell and out of the cell, while the valence electrons relax, without spin, and the atoms and the other core electrons are held. That cost less the 1s level's depth is set against its mean over eight O, or two atoms of that metal, drawn at random from the perfect cell, and the difference is added to the initial-state shift. A defect's cell is aligned with the perfect one on the levels of the half of the atoms that lie furthest from the defect. The atoms described are any hydroxyl's O, the nearest metal to any H on metal and, where electrons are trapped, the nearby metal or pair of metals whose spheres gain most s electrons in r²SCAN. Beside an H, those must also match the metals that hold the electrons in our DFT code. If that leaves no O or no metal, the most changed one is added, which is that within 4 Å whose 1s level the defect moves most, up or down. In, Ga and Zn count as bonded to O within 2.65, 2.35 and 2.5 Å, and to H within 2.45, 2.2 and 2.25, and H to O within 1.3. An initial-state shift can have the wrong sign beside a defect: in our first 450 or so defects, r²SCAN's hole added 0.4 to 1.0 eV at a hydroxyl, and took 0.3 to 1.0 eV from a metal with trapped electrons, 0.2 ± 0.1 from a hydride's metal and 0.1 ± 0.2 from an O beside a vacancy. Beside a charged defect that was alone, with no free carriers, the shifts would be roughly 0.2 eV higher for each positive charge and lower for each negative one, which can be 100% of them, and that isn't added. The few drawn atoms leave the zero of the shifts with a hole unsure by about 0.04 eV, or 8% of a shift of 0.5 eV. In five defects' cells, a cutoff of 600 eV or four k-points moved r²SCAN's shifts by at most 0.01 eV, or 2% of their mean size. Between gases, such shifts were within about 5% of those of PySCF with all electrons, though each metal had only two or three gases. No larger cell was tried, and no second code has repeated a film. Against hydroxyls' measured O 1s shifts in eight crystalline hydroxides and oxyhydroxides, r²SCAN's were 14% (0.16 eV) off on average, mostly too small, which passes our bar of 25%. LAK's and HSE06's were 12% off. In amorphous InGaZnO₄, ZnGa₂O₄ and ZnAl₂O₄, seven separations of O 1s from a metal's line, less the same in that metal's own oxide, were 92% (0.23 eV) off in r²SCAN, which misses that bar, though the sources themselves scatter by 0.1 to 0.3 eV. The shifts of metal–metal bonds in GaSe and InSe had the right sign and were 33% too small, but are too few for a test. No shift at a vacancy or a hydride was checked."], "members": [{"member": "cell 1, site 100, O 138 (InGaZn)", "r²SCAN": -0.4}, {"member": "cell 1, site 114, O 152 (InGa2Zn)", "note": "Its form leaves a lasting rearrangement of the film.", "r²SCAN": 0.13, "LAK": 0.13, "HSE06": 0.12}, {"member": "cell 1, site 120, O 86 (In2Zn2)", "r²SCAN": 0.27, "LAK": 0.25, "HSE06": 0.3}, {"member": "cell 2, site 106, O 123 (InGaZn)", "r²SCAN": -0.2, "LAK": -0.21}, {"member": "cell 2, site 154, O 85 (InGaZn)", "r²SCAN": -0.1, "LAK": -0.09, "HSE06": -0.11}, {"member": "cell 2, site 90, O 77 (In3Ga)", "r²SCAN": -0.52, "LAK": -0.51, "HSE06": -0.55}, {"member": "cell 2, site 92, O 142 (InGa2)", "r²SCAN": -0.58, "LAK": -0.6}, {"member": "cell 3, site 111, O 135 (InGa2Zn)", "note": "Its form leaves a lasting rearrangement of the film.", "r²SCAN": 0.53, "LAK": 0.54, "HSE06": 0.54}, {"member": "cell 3, site 115, O 130 (Ga3)", "r²SCAN": 0.07, "LAK": 0.06, "HSE06": 0.06}, {"member": "cell 3, site 72, O 118 (InGaZn)", "r²SCAN": -0.71, "LAK": -0.76, "HSE06": -0.77}, {"member": "cell 3, site 85, O 85 (Ga2Zn2)", "r²SCAN": 0.28, "LAK": 0.27, "HSE06": 0.27}, {"member": "cell 4, site 108, O 166 (Ga2Zn2)", "r²SCAN": 0.98, "LAK": 1.0, "HSE06": 1.01}, {"member": "cell 4, site 151, O 129 (In3)"}, {"member": "cell 4, site 88, O 118 (In2GaZn)", "r²SCAN": -0.01, "LAK": -0.02, "HSE06": -0.02}, {"member": "cell 4, site 98, O 130 (Ga2Zn2)", "r²SCAN": 0.32, "LAK": 0.27, "HSE06": 0.31}, {"member": "cell 5, site 112, O 121 (InGa2)", "note": "Its form leaves a lasting rearrangement of the film.", "LAK": 0.26, "HSE06": 0.25}, {"member": "cell 5, site 127, O 108 (InGaZn)", "HSE06": -0.24}, {"member": "cell 5, site 91, O 145 (GaZn2)", "note": "Its form is shallow in r²SCAN, and may ionise in a larger cell.", "r²SCAN": -0.54, "LAK": -0.58}, {"member": "cell 6, site 120, O 75 (InGa2)", "r²SCAN": 0.34, "LAK": 0.34, "HSE06": 0.36}, {"member": "cell 6, site 148, O 113 (InGa2)", "r²SCAN": 0.29, "LAK": 0.29, "HSE06": 0.33}, {"member": "cell 6, site 88, O 76 (InZn3)", "r²SCAN": 0.08, "LAK": 0.04, "HSE06": 0.09}, {"member": "cell 6, site 91, O 112 (InGa2)", "r²SCAN": 0.16, "LAK": 0.17, "HSE06": 0.16}, {"r²SCAN": 0.13, "LAK": 0.14, "HSE06": 0.14}, {"member": "cell 7, site 114, O 101 (In2Ga)", "note": "Its form is shallow in r²SCAN, and may ionise in a larger cell.", "r²SCAN": -0.47, "LAK": -0.5, "HSE06": -0.52}, {"member": "cell 7, site 75, O 147 (In3Zn)", "LAK": -0.42}, {"member": "cell 7, site 81, O 164 (In3)", "r²SCAN": -0.51, "LAK": -0.51, "HSE06": -0.5}, {"member": "cell 8, site 120, O 79 (In2GaZn)", "r²SCAN": 0.4, "LAK": 0.39, "HSE06": 0.38}, {"member": "cell 8, site 156, O 114 (In2Ga)", "r²SCAN": -0.19, "LAK": -0.18}, {"member": "cell 8, site 166, O 130 (In2Ga2)", "r²SCAN": 0.58, "LAK": 0.56, "HSE06": 0.6}, {"member": "cell 8, site 93, O 107 (GaZn2)", "r²SCAN": -0.24, "LAK": -0.25, "HSE06": -0.29}]}, {"quantity": "the O 1s shift of the most changed O within 4 Å at charge +2, with the hole, in eV", "methods_and_checks": ["Plane-wave PAW DFT in VASP 6.6.1, with the potentials In_d, Ga_d_GW, Zn, O and H, at 450 eV, in a periodic amorphous cell of about 72 metal atoms, made self-consistent at the one k-point (¼, ¼, ¼). Each run begins with a rough one in PBEsol, which in a charged cell gives a BRMIX warning, as it starts from neutral atoms. Every run is a single point at a structure that r²SCAN relaxed in our DFT code, in a cell that a learned potential had quenched. A defect's structure is a minimum from a search about one site. It needn't be the lowest there, nor its charge the stable one. The cell has one defect for about 100 O, and a uniform background cancels any charge. Its O are matched to the perfect film's by the least movement, which also names any vacant site, and a distance from the defect is from the nearest of that site and its H. r²SCAN and LAK are meta-GGAs, and HSE06 is a screened hybrid. A shift is a core electron's binding energy, as XPS sees it, less its element's mean in the perfect cell. An initial-state shift has no hole, and is that of the depth of r²SCAN's 1s level, for the metals too. A shift with the hole comes from the cost in total energy of taking an electron from one atom's O 1s, In 3d, Ga 2p or Zn 2p shell and out of the cell, while the valence electrons relax, without spin, and the atoms and the other core electrons are held. That cost less the 1s level's depth is set against its mean over eight O, or two atoms of that metal, drawn at random from the perfect cell, and the difference is added to the initial-state shift. A defect's cell is aligned with the perfect one on the levels of the half of the atoms that lie furthest from the defect. The atoms described are any hydroxyl's O, the nearest metal to any H on metal and, where electrons are trapped, the nearby metal or pair of metals whose spheres gain most s electrons in r²SCAN. Beside an H, those must also match the metals that hold the electrons in our DFT code. If that leaves no O or no metal, the most changed one is added, which is that within 4 Å whose 1s level the defect moves most, up or down. In, Ga and Zn count as bonded to O within 2.65, 2.35 and 2.5 Å, and to H within 2.45, 2.2 and 2.25, and H to O within 1.3. An initial-state shift can have the wrong sign beside a defect: in our first 450 or so defects, r²SCAN's hole added 0.4 to 1.0 eV at a hydroxyl, and took 0.3 to 1.0 eV from a metal with trapped electrons, 0.2 ± 0.1 from a hydride's metal and 0.1 ± 0.2 from an O beside a vacancy. Beside a charged defect that was alone, with no free carriers, the shifts would be roughly 0.2 eV higher for each positive charge and lower for each negative one, which can be 100% of them, and that isn't added. The few drawn atoms leave the zero of the shifts with a hole unsure by about 0.04 eV, or 8% of a shift of 0.5 eV. In five defects' cells, a cutoff of 600 eV or four k-points moved r²SCAN's shifts by at most 0.01 eV, or 2% of their mean size. Between gases, such shifts were within about 5% of those of PySCF with all electrons, though each metal had only two or three gases. No larger cell was tried, and no second code has repeated a film. Against hydroxyls' measured O 1s shifts in eight crystalline hydroxides and oxyhydroxides, r²SCAN's were 14% (0.16 eV) off on average, mostly too small, which passes our bar of 25%. LAK's and HSE06's were 12% off. In amorphous InGaZnO₄, ZnGa₂O₄ and ZnAl₂O₄, seven separations of O 1s from a metal's line, less the same in that metal's own oxide, were 92% (0.23 eV) off in r²SCAN, which misses that bar, though the sources themselves scatter by 0.1 to 0.3 eV. The shifts of metal–metal bonds in GaSe and InSe had the right sign and were 33% too small, but are too few for a test. No shift at a vacancy or a hydride was checked."], "members": [{"member": "cell 1, site 100, O 91 (In2Ga2)", "note": "Its form leaves a lasting rearrangement of the film. Its form lies over another that a wider search found at its site.", "r²SCAN": 0.01, "LAK": 0.02, "HSE06": 0.05}, {"member": "cell 1, site 100, from a later search, O 91 (In2Ga2)", "note": "Its form leaves a lasting rearrangement of the film.", "r²SCAN": 0.01, "LAK": 0.01, "HSE06": 0.04}, {"member": "cell 1, site 114, O 157 (InGa2Zn)", "note": "Its form lies over another that a wider search found at its site.", "r²SCAN": 0.52, "LAK": 0.53, "HSE06": 0.56}, {"member": "cell 1, site 120, O 86 (In2Zn)", "note": "Its form leaves a lasting rearrangement of the film.", "r²SCAN": 0.38, "LAK": 0.39}, {"note": "Its form lies over another that a wider search found at its site.", "r²SCAN": 0.53, "LAK": 0.53, "HSE06": 0.57}, {"member": "cell 2, site 106, O 81 (InGa2Zn)", "note": "Its form lies over another that a wider search found at its site."}, {"member": "cell 2, site 106, from a later search, O 163 (InZn3)", "note": "Its form leaves a lasting rearrangement of the film.", "r²SCAN": -0.24, "LAK": -0.26, "HSE06": -0.27}, {"r²SCAN": 0.12, "LAK": 0.14, "HSE06": 0.16}, {"member": "cell 2, site 90, O 103 (In2Ga2)", "note": "Its form lies over another that a wider search found at its site.", "r²SCAN": 0.51, "LAK": 0.53, "HSE06": 0.54}, {"member": "cell 2, site 92, O 83 (In2Zn2)", "r²SCAN": 0.37, "LAK": 0.38, "HSE06": 0.38}, {"member": "cell 3, site 111, O 152 (InGaZn2)", "note": "Its form leaves a lasting rearrangement of the film.", "LAK": 0.46}, {"member": "cell 3, site 115, O 153 (InGaZn)", "note": "Its form leaves a lasting rearrangement of the film. Its form lies over another that a wider search found at its site. Its form relaxes to another structure in HSE06.", "r²SCAN": -0.25, "LAK": -0.25, "HSE06": -0.27}, {"member": "cell 3, site 115, from a later search, O 165 (In3Ga)", "note": "Its form leaves a lasting rearrangement of the film.", "r²SCAN": -0.42, "LAK": -0.43, "HSE06": -0.42}, {"member": "cell 3, site 72, O 149 (InGaZn2)", "note": "Its form leaves a lasting rearrangement of the film.", "r²SCAN": 0.83, "LAK": 0.84, "HSE06": 0.87}, {"member": "cell 3, site 85, O 118 (InGaZn2)", "note": "Its form lies over another that a wider search found at its site.", "r²SCAN": 0.03, "LAK": 0.0, "HSE06": 0.02}, {"member": "cell 3, site 85, from a later search, O 118 (InGaZn2)", "r²SCAN": 0.01, "LAK": -0.03, "HSE06": 0.0}, {"member": "cell 4, site 108, O 143 (InGaZn)", "r²SCAN": -0.37, "LAK": -0.37, "HSE06": -0.39}, {"member": "cell 4, site 151, O 106 (InGa2)", "HSE06": 0.64}, {"member": "cell 4, site 88, O 87 (In2Ga)", "note": "Its form leaves a lasting rearrangement of the film. Its form lies over another that a wider search found at its site."}, {"r²SCAN": -0.11, "LAK": -0.09, "HSE06": -0.09}, {"member": "cell 5, site 112, O 74 (In2GaZn)", "note": "Its form leaves a lasting rearrangement of the film.", "r²SCAN": 0.04, "LAK": 0.05, "HSE06": 0.04}, {"member": "cell 5, site 127, O 129 (InGaZn)", "LAK": 0.43, "HSE06": 0.42}, {"member": "cell 5, site 73, O 99 (InGa2Zn)", "note": "Its form lies over another that a wider search found at its site.", "r²SCAN": 1.1, "LAK": 1.09}, {"member": "cell 5, site 91, O 139 (In2GaZn)", "r²SCAN": 0.53, "LAK": 0.56, "HSE06": 0.55}, {"member": "cell 6, site 120, O 122 (In2GaZn)", "note": "Its form leaves a lasting rearrangement of the film. Its form lies over another that a wider search found at its site.", "r²SCAN": 0.35, "LAK": 0.37, "HSE06": 0.4}, {"member": "cell 6, site 148, O 155 (Ga2Zn)", "note": "Its form leaves a lasting rearrangement of the film.", "r²SCAN": 1.22, "LAK": 1.24, "HSE06": 1.3}, {"member": "cell 6, site 88, O 145 (In2GaZn)", "note": "Its form lies over another that a wider search found at its site.", "r²SCAN": 0.43, "HSE06": 0.48}, {"member": "cell 6, site 91, O 100 (In3Ga)", "r²SCAN": 0.36, "LAK": 0.38}, {"note": "Its form lies over another that a wider search found at its site.", "r²SCAN": 0.48, "LAK": 0.47, "HSE06": 0.5}, {"note": "Its form leaves a lasting rearrangement of the film. Its form lies over another that a wider search found at its site."}, {"member": "cell 7, site 114, O 101 (In2Ga)", "r²SCAN": 0.09, "LAK": 0.12, "HSE06": 0.11}, {"member": "cell 7, site 75, O 147 (In3Zn)", "note": "Its form leaves a lasting rearrangement of the film.", "r²SCAN": 0.7, "LAK": 0.75}, {"member": "cell 7, site 81, O 90 (GaZn3)", "note": "Its form leaves a lasting rearrangement of the film.", "r²SCAN": 0.1, "LAK": 0.07, "HSE06": 0.08}, {"member": "cell 8, site 120, O 97 (InGa2)", "r²SCAN": 0.35, "LAK": 0.36, "HSE06": 0.38}, {"member": "cell 8, site 156, O 101 (In2GaZn)", "r²SCAN": 0.29, "LAK": 0.33, "HSE06": 0.31}, {"member": "cell 8, site 166, O 130 (In2Ga2)", "r²SCAN": 0.87, "LAK": 0.88, "HSE06": 0.91}, {"member": "cell 8, site 93, O 122 (In2Zn)", "note": "Its form lies over another that a wider search found at its site.", "r²SCAN": 0.37, "LAK": 0.39, "HSE06": 0.42}, {"member": "cell 8, site 93, from a later search, O 117 (In3)", "note": "Its form leaves a lasting rearrangement of the film.", "r²SCAN": -0.15, "LAK": -0.13, "HSE06": -0.13}]}, {"quantity": "the In 3d shift of a metal with a share of the trapped electrons at charge 0, with the hole, in eV", "methods_and_checks": ["Plane-wave PAW DFT in VASP 6.6.1, with the potentials In_d, Ga_d_GW, Zn, O and H, at 450 eV, in a periodic amorphous cell of about 72 metal atoms, made self-consistent at the one k-point (¼, ¼, ¼). Each run begins with a rough one in PBEsol, which in a charged cell gives a BRMIX warning, as it starts from neutral atoms. Every run is a single point at a structure that r²SCAN relaxed in our DFT code, in a cell that a learned potential had quenched. A defect's structure is a minimum from a search about one site. It needn't be the lowest there, nor its charge the stable one. The cell has one defect for about 100 O, and a uniform background cancels any charge. Its O are matched to the perfect film's by the least movement, which also names any vacant site, and a distance from the defect is from the nearest of that site and its H. r²SCAN and LAK are meta-GGAs, and HSE06 is a screened hybrid. A shift is a core electron's binding energy, as XPS sees it, less its element's mean in the perfect cell. An initial-state shift has no hole, and is that of the depth of r²SCAN's 1s level, for the metals too. A shift with the hole comes from the cost in total energy of taking an electron from one atom's O 1s, In 3d, Ga 2p or Zn 2p shell and out of the cell, while the valence electrons relax, without spin, and the atoms and the other core electrons are held. That cost less the 1s level's depth is set against its mean over eight O, or two atoms of that metal, drawn at random from the perfect cell, and the difference is added to the initial-state shift. A defect's cell is aligned with the perfect one on the levels of the half of the atoms that lie furthest from the defect. The atoms described are any hydroxyl's O, the nearest metal to any H on metal and, where electrons are trapped, the nearby metal or pair of metals whose spheres gain most s electrons in r²SCAN. Beside an H, those must also match the metals that hold the electrons in our DFT code. If that leaves no O or no metal, the most changed one is added, which is that within 4 Å whose 1s level the defect moves most, up or down. In, Ga and Zn count as bonded to O within 2.65, 2.35 and 2.5 Å, and to H within 2.45, 2.2 and 2.25, and H to O within 1.3. An initial-state shift can have the wrong sign beside a defect: in our first 450 or so defects, r²SCAN's hole added 0.4 to 1.0 eV at a hydroxyl, and took 0.3 to 1.0 eV from a metal with trapped electrons, 0.2 ± 0.1 from a hydride's metal and 0.1 ± 0.2 from an O beside a vacancy. Beside a charged defect that was alone, with no free carriers, the shifts would be roughly 0.2 eV higher for each positive charge and lower for each negative one, which can be 100% of them, and that isn't added. The few drawn atoms leave the zero of the shifts with a hole unsure by about 0.04 eV, or 8% of a shift of 0.5 eV. In five defects' cells, a cutoff of 600 eV or four k-points moved r²SCAN's shifts by at most 0.01 eV, or 2% of their mean size. Between gases, such shifts were within about 5% of those of PySCF with all electrons, though each metal had only two or three gases. No larger cell was tried, and no second code has repeated a film. Against hydroxyls' measured O 1s shifts in eight crystalline hydroxides and oxyhydroxides, r²SCAN's were 14% (0.16 eV) off on average, mostly too small, which passes our bar of 25%. LAK's and HSE06's were 12% off. In amorphous InGaZnO₄, ZnGa₂O₄ and ZnAl₂O₄, seven separations of O 1s from a metal's line, less the same in that metal's own oxide, were 92% (0.23 eV) off in r²SCAN, which misses that bar, though the sources themselves scatter by 0.1 to 0.3 eV. The shifts of metal–metal bonds in GaSe and InSe had the right sign and were 33% too small, but are too few for a test. No shift at a vacancy or a hydride was checked."], "members": [{"member": "cell 1, site 114, In 15 (3 O)", "note": "Its form leaves a lasting rearrangement of the film.", "r²SCAN": -0.29, "LAK": -0.26, "HSE06": -0.35}, {"member": "cell 2, site 92, In 0 (5 O)", "r²SCAN": -0.1, "LAK": -0.08, "HSE06": -0.16}, {"member": "cell 2, site 92, In 23 (4 O)", "r²SCAN": -0.36, "LAK": -0.36}, {"member": "cell 3, site 111, In 10 (5 O)", "note": "Its form leaves a lasting rearrangement of the film.", "r²SCAN": -0.58, "LAK": -0.6, "HSE06": -0.67}, {"member": "cell 3, site 115, In 2 (4 O)", "r²SCAN": 0.0, "LAK": 0.06, "HSE06": -0.02}, {"member": "cell 4, site 88, In 2 (5 O)", "r²SCAN": -0.24, "LAK": -0.25, "HSE06": -0.29}, {"member": "cell 4, site 98, In 5 (4 O)", "r²SCAN": -0.15, "LAK": -0.16, "HSE06": -0.19}, {"member": "cell 5, site 112, In 2 (5 O)", "note": "Its form leaves a lasting rearrangement of the film.", "r²SCAN": -0.8, "HSE06": -0.91}, {"member": "cell 5, site 127, In 17 (4 O)", "r²SCAN": -0.06, "LAK": -0.06, "HSE06": -0.08}, {"member": "cell 5, site 91, In 12 (4 O)", "note": "Its form is shallow in r²SCAN, and may ionise in a larger cell.", "r²SCAN": -0.66, "LAK": -0.69, "HSE06": -0.79}, {"member": "cell 6, site 120, In 3 (3 O)", "r²SCAN": -0.28, "LAK": -0.26, "HSE06": -0.33}, {"member": "cell 6, site 88, In 10 (5 O)", "r²SCAN": 0.28, "LAK": 0.32, "HSE06": 0.27}, {"member": "cell 6, site 88, In 4 (3 O)", "r²SCAN": -0.05, "LAK": -0.08, "HSE06": -0.05}, {"member": "cell 6, site 91, In 19 (4 O)", "r²SCAN": -0.29, "HSE06": -0.38}, {"r²SCAN": -0.02, "LAK": 0.0, "HSE06": -0.04}, {"member": "cell 7, site 114, In 19 (5 O)", "note": "Its form is shallow in r²SCAN, and may ionise in a larger cell.", "r²SCAN": -0.76, "LAK": -0.79}, {"member": "cell 7, site 114, In 4 (4 O)", "note": "Its form is shallow in r²SCAN, and may ionise in a larger cell.", "HSE06": -0.91}, {"member": "cell 7, site 75, In 15 (4 O)", "r²SCAN": -0.21, "LAK": -0.17, "HSE06": -0.22}, {"member": "cell 7, site 75, In 8 (5 O)", "LAK": -0.42, "HSE06": -0.43}, {"member": "cell 8, site 156, In 18 (5 O)", "HSE06": -0.76}, {"member": "cell 8, site 166, In 12 (3 O)", "r²SCAN": -0.17, "LAK": -0.13, "HSE06": -0.2}, {"member": "cell 8, site 93, In 15 (4 O)", "r²SCAN": -0.16, "LAK": -0.2, "HSE06": -0.17}]}, {"quantity": "the Zn 2p shift of the most changed metal within 4 Å at charge +2, with the hole, in eV", "methods_and_checks": ["Plane-wave PAW DFT in VASP 6.6.1, with the potentials In_d, Ga_d_GW, Zn, O and H, at 450 eV, in a periodic amorphous cell of about 72 metal atoms, made self-consistent at the one k-point (¼, ¼, ¼). Each run begins with a rough one in PBEsol, which in a charged cell gives a BRMIX warning, as it starts from neutral atoms. Every run is a single point at a structure that r²SCAN relaxed in our DFT code, in a cell that a learned potential had quenched. A defect's structure is a minimum from a search about one site. It needn't be the lowest there, nor its charge the stable one. The cell has one defect for about 100 O, and a uniform background cancels any charge. Its O are matched to the perfect film's by the least movement, which also names any vacant site, and a distance from the defect is from the nearest of that site and its H. r²SCAN and LAK are meta-GGAs, and HSE06 is a screened hybrid. A shift is a core electron's binding energy, as XPS sees it, less its element's mean in the perfect cell. An initial-state shift has no hole, and is that of the depth of r²SCAN's 1s level, for the metals too. A shift with the hole comes from the cost in total energy of taking an electron from one atom's O 1s, In 3d, Ga 2p or Zn 2p shell and out of the cell, while the valence electrons relax, without spin, and the atoms and the other core electrons are held. That cost less the 1s level's depth is set against its mean over eight O, or two atoms of that metal, drawn at random from the perfect cell, and the difference is added to the initial-state shift. A defect's cell is aligned with the perfect one on the levels of the half of the atoms that lie furthest from the defect. The atoms described are any hydroxyl's O, the nearest metal to any H on metal and, where electrons are trapped, the nearby metal or pair of metals whose spheres gain most s electrons in r²SCAN. Beside an H, those must also match the metals that hold the electrons in our DFT code. If that leaves no O or no metal, the most changed one is added, which is that within 4 Å whose 1s level the defect moves most, up or down. In, Ga and Zn count as bonded to O within 2.65, 2.35 and 2.5 Å, and to H within 2.45, 2.2 and 2.25, and H to O within 1.3. An initial-state shift can have the wrong sign beside a defect: in our first 450 or so defects, r²SCAN's hole added 0.4 to 1.0 eV at a hydroxyl, and took 0.3 to 1.0 eV from a metal with trapped electrons, 0.2 ± 0.1 from a hydride's metal and 0.1 ± 0.2 from an O beside a vacancy. Beside a charged defect that was alone, with no free carriers, the shifts would be roughly 0.2 eV higher for each positive charge and lower for each negative one, which can be 100% of them, and that isn't added. The few drawn atoms leave the zero of the shifts with a hole unsure by about 0.04 eV, or 8% of a shift of 0.5 eV. In five defects' cells, a cutoff of 600 eV or four k-points moved r²SCAN's shifts by at most 0.01 eV, or 2% of their mean size. Between gases, such shifts were within about 5% of those of PySCF with all electrons, though each metal had only two or three gases. No larger cell was tried, and no second code has repeated a film. Against hydroxyls' measured O 1s shifts in eight crystalline hydroxides and oxyhydroxides, r²SCAN's were 14% (0.16 eV) off on average, mostly too small, which passes our bar of 25%. LAK's and HSE06's were 12% off. In amorphous InGaZnO₄, ZnGa₂O₄ and ZnAl₂O₄, seven separations of O 1s from a metal's line, less the same in that metal's own oxide, were 92% (0.23 eV) off in r²SCAN, which misses that bar, though the sources themselves scatter by 0.1 to 0.3 eV. The shifts of metal–metal bonds in GaSe and InSe had the right sign and were 33% too small, but are too few for a test. No shift at a vacancy or a hydride was checked."], "members": [{"member": "cell 1, site 114, Zn 69 (4 O)", "note": "Its form lies over another that a wider search found at its site.", "r²SCAN": 0.54, "LAK": 0.55, "HSE06": 0.56}, {"member": "cell 2, site 106, Zn 63 (4 O)", "note": "Its form lies over another that a wider search found at its site.", "r²SCAN": 0.72, "HSE06": 0.72}, {"member": "cell 2, site 90, Zn 57 (4 O)", "note": "Its form lies over another that a wider search found at its site.", "LAK": 0.5, "HSE06": 0.46}, {"member": "cell 2, site 92, Zn 56 (4 O)", "r²SCAN": 0.73, "LAK": 0.79, "HSE06": 0.74}, {"member": "cell 3, site 111, Zn 53 (4 O)", "note": "Its form leaves a lasting rearrangement of the film.", "r²SCAN": 0.7, "LAK": 0.72, "HSE06": 0.76}, {"member": "cell 3, site 72, Zn 51 (3 O)", "note": "Its form leaves a lasting rearrangement of the film.", "r²SCAN": 1.07, "HSE06": 1.14}, {"member": "cell 3, site 85, Zn 64 (4 O)", "note": "Its form lies over another that a wider search found at its site.", "r²SCAN": 0.27, "LAK": 0.26, "HSE06": 0.3}, {"member": "cell 3, site 85, from a later search, Zn 64 (4 O)", "r²SCAN": 0.22, "LAK": 0.2, "HSE06": 0.24}, {"member": "cell 5, site 127, Zn 52 (3 O)", "r²SCAN": 0.71, "LAK": 0.74, "HSE06": 0.75}, {"member": "cell 5, site 91, Zn 49 (3 O)", "r²SCAN": 1.18, "LAK": 1.2, "HSE06": 1.26}, {"member": "cell 7, site 81, Zn 59 (4 O)", "note": "Its form leaves a lasting rearrangement of the film.", "LAK": 0.56}, {"member": "cell 8, site 93, Zn 61 (3 O)", "note": "Its form lies over another that a wider search found at its site.", "r²SCAN": 1.09, "LAK": 1.06, "HSE06": 1.14}]}, {"quantity": "the Zn 2p shift of a metal with a share of the trapped electrons at charge 0, with the hole, in eV", "methods_and_checks": ["Plane-wave PAW DFT in VASP 6.6.1, with the potentials In_d, Ga_d_GW, Zn, O and H, at 450 eV, in a periodic amorphous cell of about 72 metal atoms, made self-consistent at the one k-point (¼, ¼, ¼). Each run begins with a rough one in PBEsol, which in a charged cell gives a BRMIX warning, as it starts from neutral atoms. Every run is a single point at a structure that r²SCAN relaxed in our DFT code, in a cell that a learned potential had quenched. A defect's structure is a minimum from a search about one site. It needn't be the lowest there, nor its charge the stable one. The cell has one defect for about 100 O, and a uniform background cancels any charge. Its O are matched to the perfect film's by the least movement, which also names any vacant site, and a distance from the defect is from the nearest of that site and its H. r²SCAN and LAK are meta-GGAs, and HSE06 is a screened hybrid. A shift is a core electron's binding energy, as XPS sees it, less its element's mean in the perfect cell. An initial-state shift has no hole, and is that of the depth of r²SCAN's 1s level, for the metals too. A shift with the hole comes from the cost in total energy of taking an electron from one atom's O 1s, In 3d, Ga 2p or Zn 2p shell and out of the cell, while the valence electrons relax, without spin, and the atoms and the other core electrons are held. That cost less the 1s level's depth is set against its mean over eight O, or two atoms of that metal, drawn at random from the perfect cell, and the difference is added to the initial-state shift. A defect's cell is aligned with the perfect one on the levels of the half of the atoms that lie furthest from the defect. The atoms described are any hydroxyl's O, the nearest metal to any H on metal and, where electrons are trapped, the nearby metal or pair of metals whose spheres gain most s electrons in r²SCAN. Beside an H, those must also match the metals that hold the electrons in our DFT code. If that leaves no O or no metal, the most changed one is added, which is that within 4 Å whose 1s level the defect moves most, up or down. In, Ga and Zn count as bonded to O within 2.65, 2.35 and 2.5 Å, and to H within 2.45, 2.2 and 2.25, and H to O within 1.3. An initial-state shift can have the wrong sign beside a defect: in our first 450 or so defects, r²SCAN's hole added 0.4 to 1.0 eV at a hydroxyl, and took 0.3 to 1.0 eV from a metal with trapped electrons, 0.2 ± 0.1 from a hydride's metal and 0.1 ± 0.2 from an O beside a vacancy. Beside a charged defect that was alone, with no free carriers, the shifts would be roughly 0.2 eV higher for each positive charge and lower for each negative one, which can be 100% of them, and that isn't added. The few drawn atoms leave the zero of the shifts with a hole unsure by about 0.04 eV, or 8% of a shift of 0.5 eV. In five defects' cells, a cutoff of 600 eV or four k-points moved r²SCAN's shifts by at most 0.01 eV, or 2% of their mean size. Between gases, such shifts were within about 5% of those of PySCF with all electrons, though each metal had only two or three gases. No larger cell was tried, and no second code has repeated a film. Against hydroxyls' measured O 1s shifts in eight crystalline hydroxides and oxyhydroxides, r²SCAN's were 14% (0.16 eV) off on average, mostly too small, which passes our bar of 25%. LAK's and HSE06's were 12% off. In amorphous InGaZnO₄, ZnGa₂O₄ and ZnAl₂O₄, seven separations of O 1s from a metal's line, less the same in that metal's own oxide, were 92% (0.23 eV) off in r²SCAN, which misses that bar, though the sources themselves scatter by 0.1 to 0.3 eV. The shifts of metal–metal bonds in GaSe and InSe had the right sign and were 33% too small, but are too few for a test. No shift at a vacancy or a hydride was checked."], "members": [{"member": "cell 1, site 120, Zn 59 (3 O)", "r²SCAN": 0.2, "LAK": 0.17, "HSE06": 0.15}, {"r²SCAN": 0.05, "LAK": 0.0, "HSE06": 0.0}, {"member": "cell 2, site 106, Zn 65 (3 O)", "r²SCAN": 0.13, "LAK": 0.14, "HSE06": 0.1}, {"member": "cell 2, site 90, Zn 53 (3 O)", "r²SCAN": -0.43, "LAK": -0.47, "HSE06": -0.51}, {"member": "cell 3, site 111, Zn 63 (3 O)", "note": "Its form leaves a lasting rearrangement of the film.", "r²SCAN": -0.24, "LAK": -0.34, "HSE06": -0.34}, {"member": "cell 3, site 72, Zn 51 (3 O)", "LAK": -0.48, "HSE06": -0.49}, {"member": "cell 3, site 85, Zn 50 (3 O)", "r²SCAN": 0.25, "LAK": 0.22, "HSE06": 0.22}, {"member": "cell 4, site 108, Zn 50 (3 O)", "r²SCAN": 0.13, "LAK": 0.06, "HSE06": 0.09}, {"member": "cell 5, site 112, Zn 62 (3 O)", "note": "Its form leaves a lasting rearrangement of the film.", "r²SCAN": -0.02, "LAK": -0.07, "HSE06": -0.06}, {"member": "cell 5, site 91, Zn 49 (3 O)", "note": "Its form is shallow in r²SCAN, and may ionise in a larger cell.", "r²SCAN": -0.32, "LAK": -0.4}, {"member": "cell 8, site 120, Zn 57 (3 O)", "r²SCAN": 0.03, "LAK": -0.06, "HSE06": -0.01}]}, {"quantity": "the Ga 2p shift of the most changed metal within 4 Å at charge +2, with the hole, in eV", "methods_and_checks": ["Plane-wave PAW DFT in VASP 6.6.1, with the potentials In_d, Ga_d_GW, Zn, O and H, at 450 eV, in a periodic amorphous cell of about 72 metal atoms, made self-consistent at the one k-point (¼, ¼, ¼). Each run begins with a rough one in PBEsol, which in a charged cell gives a BRMIX warning, as it starts from neutral atoms. Every run is a single point at a structure that r²SCAN relaxed in our DFT code, in a cell that a learned potential had quenched. A defect's structure is a minimum from a search about one site. It needn't be the lowest there, nor its charge the stable one. The cell has one defect for about 100 O, and a uniform background cancels any charge. Its O are matched to the perfect film's by the least movement, which also names any vacant site, and a distance from the defect is from the nearest of that site and its H. r²SCAN and LAK are meta-GGAs, and HSE06 is a screened hybrid. A shift is a core electron's binding energy, as XPS sees it, less its element's mean in the perfect cell. An initial-state shift has no hole, and is that of the depth of r²SCAN's 1s level, for the metals too. A shift with the hole comes from the cost in total energy of taking an electron from one atom's O 1s, In 3d, Ga 2p or Zn 2p shell and out of the cell, while the valence electrons relax, without spin, and the atoms and the other core electrons are held. That cost less the 1s level's depth is set against its mean over eight O, or two atoms of that metal, drawn at random from the perfect cell, and the difference is added to the initial-state shift. A defect's cell is aligned with the perfect one on the levels of the half of the atoms that lie furthest from the defect. The atoms described are any hydroxyl's O, the nearest metal to any H on metal and, where electrons are trapped, the nearby metal or pair of metals whose spheres gain most s electrons in r²SCAN. Beside an H, those must also match the metals that hold the electrons in our DFT code. If that leaves no O or no metal, the most changed one is added, which is that within 4 Å whose 1s level the defect moves most, up or down. In, Ga and Zn count as bonded to O within 2.65, 2.35 and 2.5 Å, and to H within 2.45, 2.2 and 2.25, and H to O within 1.3. An initial-state shift can have the wrong sign beside a defect: in our first 450 or so defects, r²SCAN's hole added 0.4 to 1.0 eV at a hydroxyl, and took 0.3 to 1.0 eV from a metal with trapped electrons, 0.2 ± 0.1 from a hydride's metal and 0.1 ± 0.2 from an O beside a vacancy. Beside a charged defect that was alone, with no free carriers, the shifts would be roughly 0.2 eV higher for each positive charge and lower for each negative one, which can be 100% of them, and that isn't added. The few drawn atoms leave the zero of the shifts with a hole unsure by about 0.04 eV, or 8% of a shift of 0.5 eV. In five defects' cells, a cutoff of 600 eV or four k-points moved r²SCAN's shifts by at most 0.01 eV, or 2% of their mean size. Between gases, such shifts were within about 5% of those of PySCF with all electrons, though each metal had only two or three gases. No larger cell was tried, and no second code has repeated a film. Against hydroxyls' measured O 1s shifts in eight crystalline hydroxides and oxyhydroxides, r²SCAN's were 14% (0.16 eV) off on average, mostly too small, which passes our bar of 25%. LAK's and HSE06's were 12% off. In amorphous InGaZnO₄, ZnGa₂O₄ and ZnAl₂O₄, seven separations of O 1s from a metal's line, less the same in that metal's own oxide, were 92% (0.23 eV) off in r²SCAN, which misses that bar, though the sources themselves scatter by 0.1 to 0.3 eV. The shifts of metal–metal bonds in GaSe and InSe had the right sign and were 33% too small, but are too few for a test. No shift at a vacancy or a hydride was checked."], "members": [{"member": "cell 3, site 115, Ga 32 (4 O)", "note": "Its form leaves a lasting rearrangement of the film. Its form lies over another that a wider search found at its site. Its form relaxes to another structure in HSE06.", "HSE06": -0.46}, {"member": "cell 3, site 115, from a later search, Ga 38 (4 O)", "note": "Its form leaves a lasting rearrangement of the film.", "r²SCAN": 0.47, "LAK": 0.5, "HSE06": 0.53}, {"member": "cell 4, site 88, Ga 30 (3 O)", "note": "Its form leaves a lasting rearrangement of the film. Its form lies over another that a wider search found at its site."}, {"member": "cell 5, site 112, Ga 45 (4 O)", "note": "Its form leaves a lasting rearrangement of the film.", "r²SCAN": 0.0, "LAK": 0.04, "HSE06": 0.01}, {"member": "cell 5, site 73, Ga 32 (4 O)", "note": "Its form lies over another that a wider search found at its site.", "r²SCAN": 0.36, "LAK": 0.37, "HSE06": 0.39}, {"member": "cell 6, site 120, Ga 43 (5 O)", "note": "Its form leaves a lasting rearrangement of the film. Its form lies over another that a wider search found at its site.", "r²SCAN": 0.34, "LAK": 0.37, "HSE06": 0.38}, {"member": "cell 6, site 148, Ga 47 (3 O)", "note": "Its form leaves a lasting rearrangement of the film.", "r²SCAN": 1.56, "LAK": 1.53, "HSE06": 1.76}, {"member": "cell 6, site 88, Ga 41 (4 O)", "note": "Its form lies over another that a wider search found at its site.", "r²SCAN": 0.13, "LAK": 0.13, "HSE06": 0.15}, {"note": "Its form lies over another that a wider search found at its site.", "LAK": 0.91, "HSE06": 1.06}, {"note": "Its form leaves a lasting rearrangement of the film. Its form lies over another that a wider search found at its site."}, {"member": "cell 8, site 156, Ga 28 (5 O)", "r²SCAN": 0.68, "LAK": 0.7, "HSE06": 0.72}]}]}